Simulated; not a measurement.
{"material": "AlN with Sc on 50% of the cation sites, stress-free", "series": ["AlN with n Sc on cation sites, in a cell of 48 formula units, stress-free: the number n changes", "AlN with 24 X on cation sites, in a cell of 48 formula units, stress-free: the element X changes", "AlN with 24 Sc on cation sites, in a cell of 48 formula units, stress-free: the dopants' arrangement changes"], "method": "Plane-wave PAW DFT in our DFT code, with static nuclei, in a neutral periodic cell of 48 formula units, Al24Sc24N48. Structures were searched with the learned potential PET-MAD, which also proposed the steps, and relaxed on r²SCAN+rVV10's forces at the k-point (¼, ¼, ¼). Values in r²SCAN, PBEsol and LDA are each relaxed again in that functional, on its own lattice, and HSE06's are single points on the r²SCAN+rVV10 structures. Energies, gaps and charges are taken on four k-points that include Γ, after a search for lower electronic states, which also tries spin in the main method, and in the others if the gap is narrow. A gap is between the last filled and the first empty level there, a defect's included. The smooth cutoff is centred at 570 eV, or 510 eV in HSE06. The cell's size and c/a are free, and it keeps its hexagonal shape. The cations are in one fixed quasi-random arrangement. Coordinations are Hoppe's effective ones, with their weighted bond lengths. The dopants' and vacancies' sites aren't searched again in the reversed state, so it can differ in energy. Uniform reversal is a climbing elastic band on which the columns of atoms along c are held in step. The atoms are otherwise free. A barrier is its top over the starting state. That top wasn't tested for a second unstable direction, so a lower way may lie beside it. The polarisation is half the charge that a reversal moves along c, by Berry phases. Those phases, and the images' and the reversed state's energies, are at (¼, ¼, ¼). The steepest slope is the field along c at which the band's own path would run downhill throughout. Nothing is relaxed in a field, so it only estimates the intrinsic coercive field. Real films switch by nuclei and moving walls, at lower fields. The free path holds no atoms, and its barrier depends on the cell's size. It was searched with PET-MAD, on which its way between the saddles rests. The other methods have only the saddle that is highest in the main one.", "known_errors": ["The checks against measurements give mean differences, for r²SCAN+rVV10 unless another method is named. Our marks were set beforehand. A value's is in brackets, and changes between compositions or stresses have to be within 50% of their size, with 80% going the right way.", "The polarisation, against the remanent one of AlScN, AlBN, AlYN, AlGdN, GaScN and ZnMgO films: 7% off on 15 values (mark 10%); the changes are 37% off; 6 of 6 go the right way. This met our marks.", "The steepest slope of a uniform reversal's energy against its polarisation, in stress-free cells, against alloy films' coercive fields: 4.0 times as large on 9 values (mark 50%). This missed our marks. In clamped AlScN it's 6 times. Films switch by nuclei and moving walls.", "That slope's relative changes, against those of coercive fields: the changes are 39% off; 12 of 14 go the right way. This met our marks.", "Barriers have no measured values. Other dopants weren't checked, nor the effects of vacancies.", "VASP's r²SCAN+rVV10 differs by 1% on 6 barriers (of 228 meV per formula unit on average).", "In undoped crystals, on 24 barriers (of 409 meV per formula unit on average), the differences from the RPA are 3% for r²SCAN+rVV10, 4% for r²SCAN, 8% for PBEsol, 4% for LDA and 2% for HSE06.", "The free path is searched twice, the second time harder, and the lower sound one is kept. ", "Our DFT code warns that the Berry phases' mesh is coarse, but 2×2×4 k-points changed 7 polarisations by 0.2% at most.", "Another quasi-random arrangement of the dopants changed 12 uniform barriers by 4% on average, and 19 meV per formula unit at most."], "doubts": ["Some of these results are doubtful; see the notes after them."], "starting_state": {"r²SCAN+rVV10": {"a_A": 3.385, "c_A": 4.816, "c_over_a": 1.423, "mean_u": 0.4208, "least_and_most_buckling_of_a_column_A": [0.19, 0.52], "volume_per_cation_site_A3": 23.89, "by_element": {"Al": {"coordination": 3.9, "bond_A": 1.914, "bader_charge_e": 2.49}, "Sc": {"coordination": 4.1, "bond_A": 2.097, "bader_charge_e": 1.88}, "N": {"coordination": 3.8, "bond_A": 1.985, "bader_charge_e": -2.19}}}, "gap_eV": {"r²SCAN+rVV10": 2.78, "HSE06": 3.6}}, "uniform_reversal": {"by the layered hexagonal structure": {"motion": "Each buckled layer flattens, and buckles the other way.", "barrier_meV_per_formula_unit": {"r²SCAN+rVV10": 17.1, "r²SCAN": 24.9, "HSE06": 16.5}, "polarisation_uC_per_cm2": {"r²SCAN+rVV10": 79.3, "r²SCAN": 85.9}, "steepest_slope_as_a_field_there_and_back_MV_per_cm": {"r²SCAN+rVV10": [3.8, 3.1], "r²SCAN": [4.8, 4.1]}, "reversed_state's_energy_meV_per_formula_unit": {"r²SCAN+rVV10": 2.0, "r²SCAN": 2.4}, "r²SCAN+rVV10": {"anions'_mean_travel_against_the_cations_A": 0.75, "effective_charge_of_an_anion_over_that_travel_e": -3.15, "images": {"charge_switched_uC_per_cm2": [0.0, 6.5, 14.6, 24.0, 35.3, 46.3, 70.7, 97.0, 113.7, 130.2, 142.2, 151.0, 158.6], "energy_meV_per_formula_unit": [0.0, 1.5, 5.7, 10.9, 15.2, 16.5, 12.9, 13.3, 15.0, 12.3, 7.3, 3.5, 2.0], "largest_force_left_eV_per_A": 0.04}}, "top": {"r²SCAN+rVV10": {"a_A": 3.471, "c_A": 4.446, "c_over_a": 1.281, "mean_u": 0.4684, "least_and_most_buckling_of_a_column_A": [0.07, 0.19], "volume_per_cation_site_A3": 23.19, "by_element": {"Al": {"coordination": 4.1, "bond_A": 1.956, "bader_charge_e": 2.5}, "Sc": {"coordination": 4.7, "bond_A": 2.122, "bader_charge_e": 1.88}, "N": {"coordination": 4.2, "bond_A": 2.026, "bader_charge_e": -2.19}}}, "gap_eV": {"r²SCAN+rVV10": 1.63, "HSE06": 2.41}}}}, "lowest_free_path_found": {"search": "PET-MAD relaxed 10 paths, towards 1 reversed state. The one that was kept, by its r²SCAN+rVV10 top, began as the route by the layered hexagonal structure, taken as a moving front. It has 3 high summits in PET-MAD, of which r²SCAN+rVV10 refined 1.", "barrier_meV_per_formula_unit": {"r²SCAN+rVV10": 12.8, "HSE06": 12.2}, "r²SCAN+rVV10": {"barrier_eV_per_cell": 0.61, "barrier_over_the_lowest_uniform_one": 0.75, "columns_at_the_top": {"under a fifth of the way": 0, "on their way": 24, "over four fifths of the way": 0}}, "top": {"r²SCAN+rVV10": {"a_A": 3.48, "c_A": 4.41, "c_over_a": 1.267, "mean_u": 0.4767, "least_and_most_buckling_of_a_column_A": [0.01, 0.21], "volume_per_cation_site_A3": 23.13, "by_element": {"Al": {"coordination": 4.3, "bond_A": 1.964, "bader_charge_e": 2.5}, "Sc": {"coordination": 4.8, "bond_A": 2.126, "bader_charge_e": 1.88}, "N": {"coordination": 4.3, "bond_A": 2.034, "bader_charge_e": -2.19}}}, "gap_eV": {"r²SCAN+rVV10": 1.49, "HSE06": 2.27}}}, "changes": {"from": "AlN, stress-free", "the barrier to uniform reversal by the layered hexagonal structure, in meV per formula unit": {"r²SCAN+rVV10": -209.1, "r²SCAN": -209.9, "HSE06": -207.1, "methods_agree_on_the_sign": "yes among these, but the wurtzite phase isn't kept in PBEsol and LDA"}, "the barrier on the lowest free path found, in meV per formula unit": {"r²SCAN+rVV10": -82.2, "HSE06": -79.8, "methods_agree_on_the_sign": "yes among these, but the wurtzite phase isn't kept in PBEsol and LDA, and there is no value in r²SCAN"}, "the polarisation that reverses by the layered hexagonal structure, in μC/cm²": {"r²SCAN+rVV10": -55.7, "r²SCAN": -48.8, "methods_agree_on_the_sign": "yes among these, but the wurtzite phase isn't kept in PBEsol and LDA"}}, "r²SCAN+rVV10_structure_at_the_top_by_the_layered_hexagonal_structure": {"cell_A": [[10.413, 0.0, 0.0], [0.0, 12.024, 0.0], [0.0, 0.0, 8.891]], "fractional_positions": {"Al": "0.9961 0.0065 0.9893; 0.1623 0.2446 0.9884; 0.9958 0.0089 0.4897; 0.1555 0.2513 0.4921; 0.9948 0.1734 0.7422; 0.1546 0.4104 0.7415; 0.9942 0.6643 0.2506; 0.9907 0.4929 0.4968; 0.9934 0.6587 0.7280; 0.3377 0.1750 0.2485; 0.5010 0.4133 0.2498; 0.5095 0.2512 0.4931; 0.5106 0.9211 0.2477; 0.5088 0.9220 0.7329; 0.8332 0.2507 0.9818; 0.6743 0.0038 0.4944; 0.8340 0.2503 0.4997; 0.6730 0.1673 0.7396; 0.8305 0.4140 0.7398; 0.6666 0.4952 0.9888; 0.8345 0.9113 0.2508; 0.6748 0.4978 0.4927; 0.8325 0.7421 0.4941; 0.6754 0.6612 0.7425", "Sc": "0.9971 0.1654 0.2340; 0.1591 0.4107 0.2335; 0.9920 0.4965 0.9778; 0.1561 0.7527 0.9850; 0.1612 0.9238 0.2363; 0.1539 0.7504 0.4862; 0.1630 0.9260 0.7343; 0.3393 0.0076 0.9883; 0.5037 0.2531 0.9857; 0.3419 0.0071 0.4832; 0.3309 0.1761 0.7278; 0.5098 0.4182 0.7273; 0.3325 0.4912 0.9839; 0.5046 0.7520 0.9811; 0.3326 0.6663 0.2371; 0.3265 0.4893 0.4860; 0.5111 0.7518 0.4900; 0.3294 0.6656 0.7340; 0.6773 0.0000 0.9837; 0.6683 0.1642 0.2401; 0.8270 0.4158 0.2379; 0.8389 0.7502 0.9832; 0.6707 0.6631 0.2337; 0.8385 0.9169 0.7236", "N": "0.9836 0.9961 0.2231; 0.1757 0.2388 0.2211; 0.9935 0.1702 0.4752; 0.1458 0.4094 0.4734; 0.9980 0.0189 0.7139; 0.1487 0.2546 0.7169; 0.9975 0.1683 0.9683; 0.1587 0.4009 0.9704; 0.9931 0.5105 0.2213; 0.1508 0.7472 0.2290; 0.9857 0.6536 0.4808; 0.1567 0.9288 0.4739; 0.9949 0.4941 0.7204; 0.1508 0.7487 0.7222; 0.9984 0.6622 0.9558; 0.1571 0.9307 0.9769; 0.3535 0.0113 0.2299; 0.4945 0.2553 0.2308; 0.3332 0.1858 0.4755; 0.5151 0.4124 0.4761; 0.3461 0.9997 0.7209; 0.5162 0.2460 0.7171; 0.3244 0.1779 0.9679; 0.5107 0.4217 0.9674; 0.3401 0.4896 0.2292; 0.5021 0.7629 0.2262; 0.3318 0.6655 0.4776; 0.5184 0.9249 0.4780; 0.3178 0.4886 0.7245; 0.5161 0.7525 0.7260; 0.3299 0.6659 0.9742; 0.5064 0.9202 0.9605; 0.6743 0.9881 0.2287; 0.8321 0.2505 0.2130; 0.6739 0.1672 0.4799; 0.8313 0.4108 0.4804; 0.6659 0.0075 0.7170; 0.8331 0.2517 0.7254; 0.6787 0.1705 0.9674; 0.8189 0.4089 0.9645; 0.6527 0.4925 0.2214; 0.8451 0.7534 0.2293; 0.6788 0.6571 0.4732; 0.8365 0.9145 0.4755; 0.6817 0.5048 0.7171; 0.8331 0.7387 0.7157; 0.6718 0.6526 0.9710; 0.8496 0.9202 0.9658"}}, "notes_on_the_results": {"doubts": ["In PBEsol, the wurtzite phase flattened into the non-polar layered structure. It ended with a mean buckling of -0.01 Å, 24 columns flat, and its atoms 0.11 Å rms sideways from their sites.", "In LDA, the wurtzite phase flattened into the non-polar layered structure. It ended with a mean buckling of -0.01 Å, 24 columns flat, and its atoms 0.11 Å rms sideways from their sites.", "In r²SCAN no saddle was found near the free path's top, so it has no value there.", "The free path's top lies at 0.03 eV a cell in PET-MAD and 0.58 in r²SCAN+rVV10, where an atom has moved 0.16 Å from the path. So the search is a poor guide here, and it wasn't tested that this saddle still joins the two states."]}, "run_times": ["one route's r²SCAN+rVV10 relaxations and elastic bands in our DFT code, with starts and steps from PET-MAD (96 atoms): 1,036 s on 4 vCPUs (AMD EPYC).", "a search for paths with PET-MAD, and its r²SCAN+rVV10 saddles in our DFT code, 2 runs (96 atoms): 2,104 to 4,749 s each on 16 vCPUs (AMD EPYC).", "r²SCAN+rVV10 single points in our DFT code, with a search for lower electronic states and Bader charges (96 atoms): 422 s on 16 vCPUs (AMD EPYC).", "the phases, bands and saddle relaxed again in r²SCAN, in our DFT code, with steps from PET-MAD (96 atoms): 824 s on 8 vCPUs (AMD EPYC).", "r²SCAN single points in our DFT code, with a search for lower electronic states (96 atoms): 183 s on 16 vCPUs (AMD EPYC).", "the phases, bands and saddle relaxed again in PBEsol, in our DFT code, with steps from PET-MAD (96 atoms): 209 s on 8 vCPUs (AMD EPYC).", "PBEsol single points in our DFT code, with a search for lower electronic states (96 atoms): 27 s on 16 vCPUs (AMD EPYC).", "the phases, bands and saddle relaxed again in LDA, in our DFT code, with steps from PET-MAD (96 atoms): 186 s on 8 vCPUs (AMD EPYC).", "LDA single points in our DFT code, with a search for lower electronic states (96 atoms): 63 s on 16 vCPUs (AMD EPYC).", "HSE06 single points in our DFT code, with a search for lower electronic states (96 atoms): 68 s on one H200.", "r²SCAN+rVV10 single points in our DFT code, with a search for lower electronic states and Berry phases (96 atoms): 349 s on 8 vCPUs (AMD EPYC).", "r²SCAN single points in our DFT code, with a search for lower electronic states and Berry phases (96 atoms): 237 s on 16 vCPUs (AMD EPYC)."]}